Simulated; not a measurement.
{"formula": "Ba6PdPtAu2", "space_group": "R3", "property": "plasma frequency and Fermi velocity", "method": {"name": "r²SCAN", "program": "The DFT code and BoltzTraP2 26.3.1", "known_error": "In our tests on 28 metals, its plasma frequencies missed the measured ones by 13% in the median and were mostly too high, most of all in the magnets Fe and FeSn, at 1.7 and 2.6 times the measured."}, "notes": ["BoltzTraP2 interpolated the bands from 5727 irreducible k-points. The sums over the Fermi surface are at 300 K, without spin–orbit coupling. The plasma frequency is Drude's, unscreened. All electrons are taken to have one mean free path λ, which isn't calculated. Correlations that make electrons heavier are left out."], "structure": {"cell": {"a": 8.024, "c": 22.482}, "sites": [["Ba", "9b", 0.0024, 0.3561, 0], ["Ba", "9b", 0.0101, 0.6506, 0.4984], ["Pd", "3a", 0, 0, 0.246], ["Pt", "3a", 0, 0, 0.7457], ["Au", "3a", 0, 0, 0.4241], ["Au", "3a", 0, 0, 0.9262]], "relaxed_in": "r²SCAN", "starting_structure": "a calculated one from the Alexandria database"}, "values": {"plasma_frequency_eV": 1.63, "rms_fermi_velocity_1e5_m_per_s": 3.07, "resistivity_times_mean_free_path_1e-16_ohm_m2": 60.9, "lowest_plasma_frequency_eV": 1.54, "highest_plasma_frequency_eV": 1.8, "resistivity_times_mean_free_path_along_best_axis_1e-16_ohm_m2": 52.8, "resistivity_times_mean_free_path_along_worst_axis_1e-16_ohm_m2": 66.0}, "ground_state": {"method": "r²SCAN", "program": "dft", "energy_above_hull_meV_per_atom": 33, "magnetic_order": "none"}, "notes_on_the_results": {"notes": ["The plasma frequency is 1.54 eV in the ab plane and 1.80 along c, with a root mean square of 1.63. On their own k-mesh, these sums have 0.45 states per eV and atom at the Fermi level.", "The resistivity times λ is 66.0 × 10⁻¹⁶ Ω m² in the ab plane and 52.8 along c, with a harmonic mean of 60.9."]}, "run_times": {"this_property": ["r²SCAN single point with band energies, 16 runs (10 atoms, 5×5×5 k-mesh): from 14 s (bands at 40 k-points) to 1.9 min (bands at 1,145 k-points) on 16 vCPUs (AMD EPYC), summing to 18 min.", "BoltzTraP2, band interpolation and Boltzmann transport, 5 runs (10 atoms, 6 bands): from 2 s (294 irreducible k-points) to 21 s (2,036 irreducible k-points) on 4 vCPUs, summing to 32 s.", "BoltzTraP2, band interpolation and Boltzmann transport (10 atoms, 6 bands, 5,727 irreducible k-points): 1.9 min on 32 vCPUs (AMD EPYC).", "Together these used 5.9 vCPU-hours."]}}